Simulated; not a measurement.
{"formula": "Li3N", "space_group": "P6/mmm", "property": "the elastic constants, and the bulk, shear and Young's moduli", "method": {"name": "small strains, starting from the crystal as relaxed in revPBE", "program": "our DFT code", "run_in": "revPBE", "as_run": ["Our DFT code strained the relaxed crystal, in revPBE."], "in_general": "The cell is strained slightly along each independent direction, its atoms are relaxed, and the elastic constants are read from the stresses, in the ground state's own method and magnetic order. The moduli are Hill's means for a dense polycrystal at 0 K. They say how a perfect crystal gives at first, and nothing of when it yields or breaks. Our DFT code, VASP or ABINIT gives the forces and stresses, and our own scripts fit the constants to them. Outside our DFT code they also relax the atoms, and they correct VASP's stress for its cutoff."}, "notes": ["Our DFT code strained the relaxed crystal, in revPBE."], "caution": "Some of these results are doubtful; see the notes after them.", "structure": {"cell": {"a": 3.678, "c": 3.904}, "sites": [["Li", "1a", 0, 0, 0], ["Li", "2d", "1/3", "2/3", 0.5], ["N", "1b", 0, 0, 0.5]], "relaxed_in": "revPBE", "starting_structure": "a measured one from the Crystallography Open Database"}, "values": {"bulk_modulus_in_GPa": null, "shear_modulus_in_GPa": null, "Young's_modulus_in_GPa": null}, "notes_on_the_results": {"notes": ["Stiffness: no reliable result. Two cells with opposite strains lie on average 0.16 meV per atom lower than they would if their stress were linear in the strain, so the stresses give no reliable elastic constants. That happens where the atoms are about to shift off their places, and any strain of that kind tips them.", "A linear fit to the stresses all the same gives, in GPa, C₁₁ = 99.1, C₁₂ = 31.1, C₁₃ = 6.6, C₃₃ = 134, C₄₄ = 15.0 (atoms relaxed under strains of about 1%, x along a and y in the plane of a and b). Hill's mean of those gives a bulk modulus of 46.7 GPa and a shear modulus of 28.0 GPa. These numbers may be far off, and don't count as results."]}, "run_times": {"this_calculation": ["Our DFT code, revPBE relaxation in a fixed cell for the elastic constants, 5 runs (4 atoms, 11×11×11 k-mesh): from 1 s (1 step) to 39 s (13 steps) on 4 vCPUs (Intel Xeon), summing to 77 s.", "Our DFT code, revPBE single point for the elastic constants (4 atoms, 11×11×11 k-mesh): 1 s on 4 vCPUs (Intel Xeon).", "Together these used 5.2 vCPU-minutes."]}}